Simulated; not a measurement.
{"film": "amorphous Sc₂O₃", "guest": "Rh", "charge": "+1", "method": "Plane-wave PAW DFT in our DFT code, at Γ, in fixed periodic cells with one added atom of the guest. Many starts were proposed by a learned potential, and r²SCAN found every structure here, with a cutoff of 330 eV, coarse grids and a held total spin. Energies are single points at those structures, with a free spin and the program's search for lower electronic states, in r²SCAN, r²SCAN+rVV10 and PBEsol at 570 eV, and in HSE06 and DD-PBE0 at 510 eV. (The cutoffs are smooth, and the program's warnings quote their upper ends, 10% higher.) Another method may prefer another site, spin or path than r²SCAN's. DD-PBE0 is PBE0 with 1/ε∞ of exact exchange, here 0.23. A full shell with a wide gap was tested for a magnetic state only in r²SCAN. There is no spin–orbit coupling, and no thermal or zero-point term. A cell's highest filled and lowest empty Kohn–Sham levels are given where they lie at the guest, shifted for its images, which can put them outside the gap.", "cells": "The film is modelled by 6 periodic cells, with no surface, which were chosen from 11 for a low energy and a wide gap. First the learned potential PET-MAD-S 1.6 quenched them from the melt at a median rate of about 300 K/ps, with springs to keep hot anions from pairing. r²SCAN, in an earlier build of our DFT code, then aged each by keeping whichever of over 100 local disturbances lowered it, and r²SCAN+rVV10 relaxed it to zero stress. This record uses 2 of them.", "check_against_measurements": "This film and charge haven't been checked. In the method's main check, which it missed, singly charged ions' barriers in SiO₂ and As₂Se₃ were about a quarter too low. Six looser comparisons were from 56% too low to 31% too high, and four disputed or doubtful measurements were missed by factors of 2 to 9.", "known_errors": "Cells' barriers scatter by a median 21% of their mean. A missed chain leaves a barrier too high, and a missed site too low. Searched twice as hard from another seed, 11 barriers under 2.8 eV moved by a mean of 7% (37% at worst). Higher ones are usually too high: 11 moved by a mean of 12% (39% at worst), mostly downwards. The RPA, at r²SCAN's structures, differed from 113 full shells' barriers by a mean of 4%, and VASP's r²SCAN from 14 barriers by 1%. In cells four times as large, 9 barriers at charge +1 moved by a mean of 1.4%, and 3 other saddles weren't found again. Real films have rarer and deeper traps, and other defects, than a few small cells do.", "film_alone": {"atoms_in_a_cell": {"O": 63, "Sc": 42}, "density_g_per_cm3": 3.88, "r²SCAN_permittivity_at_Γ_as_a_median_of_three_cells": {"static": 20.17, "optical": 4.29}, "gap_at_Γ_eV": {"r²SCAN": 4.35, "r²SCAN+rVV10": 4.34, "PBEsol": 3.83, "HSE06": 5.58, "DD-PBE0": 6.14}}, "definitions": "A cell's barrier is the highest top on the lowest chain of hops found that takes the guest from its lowest site to a site at least 10 Å away, and counts from the lowest site. The search, in r²SCAN, pulled the guest from the low sites in many directions, ran elastic bands between some of them, converged the saddles that mattered, and relaxed to both sides of each. The other methods were run only at the first site and r²SCAN's one or two highest tops, so they can miss their own highest. It's that atom's own barrier, with no field and no other defect. The charge is the whole cell's, and the barrier has no correction for its images. The film's strain energy is that of its atoms as they stand, with the guest taken away, over the untouched film. Its lasting change compares the last site with the first, each emptied and relaxed. Two of the film's atoms count as bonded up to 0.33 Å over their covalent radii's sum, unless both are Si, Ge, B or P and they share two or more N, O or C neighbours. A bond is listed as broken or made only if their distance also changes by over 0.5 Å, and a metal's contacts with metals, Si or Ge aren't listed.", "this_charge's_mean_energy_over_the_stablest_at_mid-gap_eV": {"r²SCAN": 0.0, "HSE06": 0.0}, "methods_spread_percent_of_r²SCAN's": 8, "methods_agree_on_the_cells'_order": true, "by_cell": {"cell 1": {"search": "11 paths that a learned potential proposed, 786 pulls and 27 bands met 250 sites and 89 converged saddles, in 23,177 force calls, of which the last 4,591 gained little or nothing.", "r²SCAN": {"lowest_site": {"film's_bonds_changed": {"broken": {"Sc–O": 1}}, "neighbours_Å": "O 2.01, O 2.06, O 2.07, O 2.10, Sc 3.17", "guest's_Bader_charge_e": 0.42, "cell's_moment_μB": 0, "highest_filled_level": {"over_the_film's_valence_edge_eV": 1.39, "share_on_the_guest": 0.67}, "lowest_empty_level": {"over_the_film's_valence_edge_eV": 3.9, "share_on_the_guest": 0.4}, "film's_strain_energy_eV": 1.49, "atoms_within_3.6_Å_of_the_guest_xyz": "O 1.39 0.58 -1.33; O -1.23 1.45 -0.79; O -1.58 -0.33 1.30; O 1.08 -1.79 0.21; Sc -1.35 1.95 1.22; O -1.20 -0.97 -2.22; Sc -0.50 -2.26 1.50; Sc -2.57 -0.86 -0.55; Sc 0.57 2.53 -1.06; Sc 2.76 -1.02 -0.89; Sc 0.56 -0.17 -3.02; O -1.51 -2.69 -0.17; Sc 0.57 0.26 3.10; Sc 0.12 -2.87 -1.40; O 1.80 1.55 2.17; O 0.06 3.42 0.73; O 1.46 -1.95 -2.59"}, "highest_top": {"distance_from_the_lowest_site_Å": 9.0, "film's_bonds_changed_since_then": {"broken": {"Sc–O": 6}, "made": {"Sc–O": 5}}, "neighbours_Å": "O 1.96, O 2.14, O 2.15, O 2.31, O 2.46, Sc 2.52, Sc 2.87", "guest's_Bader_charge_e": 0.45, "cell's_moment_μB": 0, "highest_filled_level": {"over_the_film's_valence_edge_eV": 1.57, "share_on_the_guest": 0.66}, "lowest_empty_level": {"over_the_film's_valence_edge_eV": 3.08, "share_on_the_guest": 0.54}, "film's_strain_energy_eV": 2.27, "atoms_within_3.6_Å_of_the_guest_xyz": "O -0.60 1.82 0.38; O 2.04 0.50 -0.42; O -2.12 -0.37 -0.09; O 0.82 -1.98 0.85; O 0.10 -1.79 -1.69; Sc -1.11 -2.26 -0.06; Sc 1.10 2.38 -0.93; Sc 1.33 -0.31 -2.52; Sc -2.14 0.78 1.77; Sc 0.61 2.01 2.04; Sc 2.52 -0.77 1.28; O 1.38 0.27 2.72; O 0.58 1.56 -2.72"}, "hops": [{"top_eV": 1.34, "neighbours_at_the_top_Å": "O 1.96, O 2.07, O 2.08, O 2.47, Sc 2.63", "next_site_eV": 0.12, "neighbours_there_Å": "O 2.05, O 2.06, O 2.07, O 2.09, O 2.51, Sc 2.69, Sc 2.75", "guest_moves_Å": 3.2, "film's_largest_move_Å": 0.6, "lesser_sites_passed": 3}, {"top_eV": 1.88, "neighbours_at_the_top_Å": "O 1.94, O 1.99, O 2.00, Sc 2.52, Sc 2.54", "next_site_eV": 0.64, "neighbours_there_Å": "O 2.00, O 2.04, O 2.07, O 2.16, Sc 2.39, O 2.64", "guest_moves_Å": 3.9, "film's_largest_move_Å": 1.3, "lesser_sites_passed": 3}, {"top_eV": 2.37, "neighbours_at_the_top_Å": "O 1.96, O 2.05, O 2.14, Sc 2.47, O 2.52, Sc 2.54", "next_site_eV": 0.49, "neighbours_there_Å": "O 1.98, O 2.01, O 2.04, O 2.21, Sc 2.61", "guest_moves_Å": 2.7, "film's_largest_move_Å": 1.3, "lesser_sites_passed": 4}, {"top_eV": 1.37, "neighbours_at_the_top_Å": "O 1.93, O 2.02, O 2.04, Sc 2.61", "next_site_eV": 0.23, "neighbours_there_Å": "O 2.00, O 2.06, O 2.13, O 2.14, Sc 2.56, O 2.61", "guest_moves_Å": 1.0, "film's_largest_move_Å": 1.2}, {"top_eV": 2.39, "neighbours_at_the_top_Å": "O 2.05, O 2.13, O 2.14, O 2.21, Sc 2.62, Sc 2.65", "next_site_eV": 1.09, "neighbours_there_Å": "O 2.04, O 2.10, O 2.13, O 2.15, O 2.62", "guest_moves_Å": 3.0, "film's_largest_move_Å": 1.2, "lesser_sites_passed": 1}, {"top_eV": 2.39, "neighbours_at_the_top_Å": "O 1.96, O 2.14, O 2.15, O 2.31, O 2.46, Sc 2.52, Sc 2.87", "next_site_eV": 2.22, "neighbours_there_Å": "O 2.02, O 2.13, O 2.17, O 2.38, Sc 2.56, Sc 2.62", "guest_moves_Å": 3.4, "film's_largest_move_Å": 0.5, "lesser_sites_passed": 3}], "film's_bonds_changed_at_the_end": {"broken": {"Sc–O": 3}, "made": {"Sc–O": 3}}, "lasting_change_in_the_film_eV": 0.36}}, "cell 2": {"search": "9 paths that a learned potential proposed, 325 pulls and 18 bands met 208 sites and 69 converged saddles, in 14,025 force calls, of which the last 5,236 gained little or nothing.", "r²SCAN": {"lowest_site": {"film's_bonds_changed": {"broken": {"Sc–O": 10}, "made": {"Sc–O": 14}}, "neighbours_Å": "O 2.04, O 2.06, O 2.12, O 2.13, Sc 2.57, Sc 2.69", "guest's_Bader_charge_e": 0.46, "cell's_moment_μB": 0, "highest_filled_level": {"over_the_film's_valence_edge_eV": 0.98, "share_on_the_guest": 0.69}, "lowest_empty_level": {"over_the_film's_valence_edge_eV": 3.51, "share_on_the_guest": 0.49}, "film's_strain_energy_eV": 1.15, "atoms_within_3.6_Å_of_the_guest_xyz": "O 0.26 0.17 -2.02; O -0.37 -0.28 2.01; O 2.00 -0.03 0.71; O -2.05 -0.24 -0.55; Sc -1.82 -1.47 1.08; Sc 1.06 1.31 2.09; Sc -0.50 -1.82 -1.96; O 0.06 2.59 0.89; Sc -1.67 1.12 -2.18; Sc 2.28 -1.91 0.12; O 1.06 -2.85 -1.18; Sc 1.28 1.75 -2.76; O -2.55 2.33 -0.75; O -1.59 -3.20 -0.05; O 1.16 -2.89 1.77"}, "highest_top": {"distance_from_the_lowest_site_Å": 9.8, "film's_bonds_changed_since_then": {"broken": {"Sc–O": 12}, "made": {"Sc–O": 7}}, "neighbours_Å": "O 2.13, O 2.14, O 2.16, O 2.17, Sc 2.47", "guest's_Bader_charge_e": 0.51, "cell's_moment_μB": 0.0, "guest's_Hirshfeld_moment_μB": 0.03, "highest_filled_level": {"over_the_film's_valence_edge_eV": 1.45, "share_on_the_guest": 0.66}, "lowest_empty_level": {"over_the_film's_valence_edge_eV": 2.82, "share_on_the_guest": 0.59}, "film's_strain_energy_eV": 2.21, "atoms_within_3.6_Å_of_the_guest_xyz": "O 1.31 -1.25 -1.13; O -1.11 1.82 -0.13; O -1.68 -1.35 -0.03; O 1.56 0.91 1.21; Sc -2.20 0.25 1.09; O 0.61 -1.71 2.06; Sc 0.83 2.65 0.40; O 1.79 1.76 -1.40; O -0.94 1.02 2.53; Sc -0.73 -2.34 -1.55; Sc 0.85 0.44 -2.77; Sc 2.94 0.30 -0.17; Sc 0.76 0.06 3.00; Sc 1.59 -2.66 0.61; O -0.83 -0.85 -2.99"}, "hops": [{"top_eV": 2.13, "neighbours_at_the_top_Å": "O 2.01, O 2.06, O 2.15, O 2.34, Sc 2.56, O 2.59", "next_site_eV": 1.09, "neighbours_there_Å": "O 2.01, O 2.05, O 2.06, O 2.12, Sc 2.49, Sc 2.65", "guest_moves_Å": 2.6, "film's_largest_move_Å": 1.0, "lesser_sites_passed": 2}, {"top_eV": 2.52, "neighbours_at_the_top_Å": "O 1.98, O 2.24, O 2.34, O 2.35, O 2.57, Sc 2.61, Sc 2.64, Sc 2.64", "next_site_eV": 0.31, "neighbours_there_Å": "O 1.96, O 1.97, O 2.05, O 2.14", "guest_moves_Å": 3.2, "film's_largest_move_Å": 1.3, "lesser_sites_passed": 1}, {"top_eV": 2.27, "neighbours_at_the_top_Å": "O 2.02, O 2.09, O 2.20, O 2.35, Sc 2.54, Sc 2.56", "next_site_eV": 0.78, "neighbours_there_Å": "O 2.04, O 2.04, O 2.08, O 2.14, Sc 2.62, Sc 2.63", "guest_moves_Å": 2.8, "film's_largest_move_Å": 1.5, "lesser_sites_passed": 2}, {"top_eV": 2.72, "neighbours_at_the_top_Å": "O 1.93, O 1.99, O 2.02, Sc 2.50, Sc 2.52", "next_site_eV": 1.93, "neighbours_there_Å": "O 1.99, O 2.01, O 2.08, O 2.13, Sc 2.50, Sc 2.56", "guest_moves_Å": 2.7, "film's_largest_move_Å": 0.6, "lesser_sites_passed": 4}, {"top_eV": 3.09, "neighbours_at_the_top_Å": "O 1.93, O 2.01, O 2.09, Sc 2.49, Sc 2.51", "next_site_eV": 2.05, "neighbours_there_Å": "O 2.00, O 2.10, O 2.13, O 2.13, Sc 2.52, Sc 2.52", "guest_moves_Å": 1.8, "film's_largest_move_Å": 0.9, "lesser_sites_passed": 2}, {"top_eV": 3.15, "neighbours_at_the_top_Å": "O 2.13, O 2.14, O 2.16, O 2.17, Sc 2.47", "next_site_eV": 1.66, "neighbours_there_Å": "O 2.03, O 2.08, O 2.10, O 2.14, Sc 2.52, Sc 2.58, Sc 2.75", "guest_moves_Å": 1.6, "film's_largest_move_Å": 0.5}], "film's_bonds_changed_at_the_end": {"broken": {"Sc–O": 11}, "made": {"Sc–O": 6}}, "lasting_change_in_the_film_eV": 0.2}}}, "run_times": ["further relaxations at one charge, in r²SCAN at the searches' cutoff, in our DFT code, 2 runs (106 atoms): 84 to 103 s each on one H100.", "a stretch of the search for hops, in r²SCAN at the searches' cutoff, in our DFT code, 5 runs (106 atoms): 428 to 1,392 s each on one H100.", "searches for saddles and their ends with a learned potential, and not DFT, 4 runs (106 atoms): 407 to 602 s each on one shared H100.", "saddles from proposed paths, in r²SCAN at the searches' cutoff, in our DFT code, 2 runs (106 atoms): 251 to 287 s each on one H100.", "bands that could complete a lower chain, in r²SCAN at the searches' cutoff, in our DFT code, 3 runs (106 atoms): 38 to 123 s each on one H100.", "single points in r²SCAN, with the search for lower states, in our DFT code, 8 runs (105 to 106 atoms): 61 to 2,051 s each on 8 vCPUs (AMD EPYC 9755).", "single points in r²SCAN, then r²SCAN+rVV10, then PBEsol, with the search for lower states, in our DFT code, 6 runs (106 atoms): 315 to 1,076 s each on 8 vCPUs (AMD EPYC 9755).", "single points in HSE06, then DD-PBE0, with the search for lower states, in our DFT code, 6 runs (106 atoms): 39 to 77 s each on one H100.", "relaxations of the film with the guest taken out, in r²SCAN at the searches' cutoff, in our DFT code, 2 runs (105 atoms): 221 to 249 s each on 4 vCPUs (AMD EPYC 9755)."]}